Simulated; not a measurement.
{"formula": "Li2CaNpS4", "space_group": "I-4m2", "property": "relaxed structure and formation energy", "method": {"name": "r²SCAN", "program": "dft", "known_error": "On compounds of Pa to Cm in our tests, with or without rVV10, it missed over 50 measured formation enthalpies by 0.07 to 0.08 eV per atom and 147 volumes by 2.2% on average."}, "notes": ["A learned potential took the relaxation's first steps, and DFT finished it. No distortion of lower symmetry was looked for, except any that an order of spins or orbitals brings, so the crystal may be unstable against one.", "The hull is built from a list of measured and predicted phases of these elements, in the same method. Most of those were relaxed by a learned potential and then loosely by DFT, which in a few left the potential's cell as it was.", "In our tests the cohesive energies of Th to Cm missed by up to 1 eV per atom.", "A label such as Li1 counts that element's sites, in the structure's order.", "The formation energy is relative to bcc Li, fcc Ca, α-Np and orthorhombic S₈.", "Our list of phases has no other structure of this formula, so none was compared.", "A partly filled 5f shell has several states in r²SCAN, and a calculation can end in one that is up to 0.1 eV per atom above the lowest, with another gap and another ranking of the magnetic orders.", "The moments on neptunium are the spins alone, without the orbital moment, which opposes the spin and is usually as large or larger. The real moments on neptunium, and their order, may be quite different, or they may vanish.", "Neptunium has no stable isotope, so this crystal is radioactive.", "r²SCAN can choose the wrong magnetic order, or give one to a crystal that really has none."], "caution": "Some of these results are doubtful; see the notes after them.", "structure": {"cell": {"a": 5.477, "c": 11.217}, "sites": [["Li", "2a", 0, 0, 0], ["Li", "2c", 0, 0.5, 0.25], ["Ca", "2b", 0, 0, 0.5], ["Np", "2d", 0, 0.5, 0.75], ["S", "4e", 0, 0, 0.2484], ["S", "4f", 0, 0.5, 0.5151]], "relaxed_in": "r²SCAN", "before_relaxation": {"source": "a calculated one from the Alexandria database", "space_group": "I-4m2", "cell": {"a": 5.452, "c": 11.268}, "sites": [["Li", "2a", 0, 0, 0], ["Li", "2c", 0, 0.5, 0.25], ["Ca", "2b", 0, 0, 0.5], ["Np", "2d", 0, 0.5, 0.75], ["S", "4e", 0, 0, 0.2484], ["S", "4f", 0, 0.5, 0.5169]]}}, "values": {"formation_energy_eV_per_atom": -1.886, "energy_above_hull_meV_per_atom": 16, "cohesive_energy_eV_per_atom": 4.56, "band_gap_eV": 1.26, "gap_is_direct": false, "least_direct_gap_eV": 1.34, "density_g_per_cm3": 4.14, "volume_Å3_per_atom": 21.03, "magnetic_order": "antiferromagnetic", "kind_of_order_is_decided_in_this_method": true, "net_moment_μB_per_formula_unit": 0.0, "dimensions_of_bonding": 3, "is_polar": false, "nearest_neighbours_Å": {"Np–S": 2.63, "Ca–S": 2.74, "Li–S": 2.74}, "neighbours": {"Li1": "6 S (4 at 2.74 and 2 at 2.79 Å) [LiS₆ octahedron, angles 86 to 94°]", "Li2": "6 S (4 at 2.74 and 2 at 2.97 Å) [LiS₆ octahedron]", "Ca": "6 S (4 at 2.74 and 2 at 2.82 Å) [CaS₆ octahedron, angles 86 to 94°]", "Np": "6 S (2 at 2.63 and 4 at 2.74 Å) [NpS₆ octahedron]", "S1": "3 Li (2 at 2.74 and 1 at 2.79 Å), 2 Np at 2.74 Å and 1 Ca at 2.82 Å", "S2": "1 Np at 2.63 Å, 3 Li (2 at 2.74 and 1 at 2.97 Å) and 2 Ca at 2.74 Å"}, "shortest_distances_of_other_pairs_Å": {"Li–Ca": 3.87, "Li–Np": 3.87, "Li–Li": 3.92, "Ca–Np": 3.92}, "lowest_mixture_of_other_formulas": [{"formula": "Li2NpS3", "space_group": "Cmmm", "share_of_atoms": 0.75, "formation_energy_eV_per_atom": -1.715, "structure_is_from": "our own calculations"}, {"formula": "CaS", "space_group": "Fm-3m", "share_of_atoms": 0.25, "formation_energy_eV_per_atom": -2.461, "structure_is_from": "the Materials Project"}], "energy_above_that_mixture_meV_per_atom": 16}, "notes_on_the_results": {"notes": ["Through its 6 S, Li1 shares edges with 4 Li, 4 Ca and 4 Np, and corners with 4 Li (Li–S–Li 173°) and 2 Ca. Through its 6 S, Li2 shares edges with 4 Li, 4 Ca and 4 Np, and corners with 4 Li (Li–S–Li 179°) and 2 Np. Through its 6 S, Ca shares edges with 8 Li and 4 Np, and corners with 2 Li and 4 Ca (Ca–S–Ca 173°). Through its 6 S, Np shares edges with 8 Li and 4 Ca, and corners with 2 Li and 4 Np (Np–S–Np 179°).", "In its magnetic order, a distortion shifts atoms by up to 0.07 Å, which is averaged out in the structure that is given.", "Its gap is called direct or indirect in the zone of the magnetic cell, which is twice as large as the crystal's primitive cell and folds its bands. r²SCAN puts the filled 5f levels of neptunium too high and the empty ones too low, so the real gap may be much wider than r²SCAN's.", "Its bands and formation energy have no values with spin–orbit coupling, since the further runs for that didn't find the crystal's gap again, even without the coupling. In r²SCAN their gaps are 1.09 eV with it and 0.60 eV without it, on their own k-mesh."]}, "run_times": {"relaxation_and_ground_state": ["The learned potential PET-OMat, first guess at the structure, which DFT may not use (8 atoms): 11 s on 4 vCPUs (AMD EPYC).", "r²SCAN single point, 9 runs (spin-polarised): from 29 s (8 atoms, 75 k-points, light settings) to 2.1 min (8 atoms, 245 k-points) on 4 vCPUs (Intel Xeon), summing to 10 min.", "r²SCAN single point, 4 runs (16 atoms, spin-polarised): from 30 s to 99 s (both of those: 128 k-points, light settings) on 16 vCPUs (Intel Xeon), summing to 4.4 min.", "r²SCAN relaxation, 6 runs (spin-polarised): from 52 s (8 atoms, 245 k-points, 5 steps) to 8.7 min (16 atoms, 120 k-points, 8 steps) on 16 vCPUs (Intel Xeon), summing to 29 min.", "r²SCAN single point with band energies, 2 runs (16 atoms, 120 k-points, spin-polarised): 2.1 min (bands at 28 k-points) and 2.4 min (bands at 78 k-points) on 16 vCPUs (Intel Xeon).", "r²SCAN single point with band energies (16 atoms, 24 k-points, bands at 9 k-points, spin-polarised): 1.9 min on 4 vCPUs (Intel Xeon).", "r²SCAN+SOC single point with band energies, 2 runs (16 atoms, 24 k-points): 2.5 min (bands at 9 k-points) and 17 min (with a search for the band edges over many further k-points) on 16 vCPUs (Intel Xeon).", "Together these used 16 vCPU-hours."]}}